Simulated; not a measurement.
{"formula": "AgGaO2", "space_group": "I-42d", "property": "spin–orbit splittings at the band edges", "method": {"name": "r²SCAN with spin–orbit coupling", "program": "dft", "known_error": "In our tests on 11 semiconductors with no atom heavier than tellurium, r²SCAN's split-off energies were typically 5% under the measured ones (in Carrier and Wei, arXiv:cond-mat/0403409), while its gaps are usually too narrow, and its spin splittings have had only one test against measurement (Sakano et al., arXiv:1205.3005)."}, "notes": ["The bands, and so the gap, were made self-consistent with spin–orbit coupling, with no atom moved.", "Coordinates of k are in the reciprocal axes of the conventional cell.", "The remaining notes are on the crystal's structure and ground state.", "r²SCAN puts Cu's and Ag's filled d levels too high, so such a compound's gap is typically 0.8 to 1.5 eV too narrow, and can close."], "caution": "Some of these results are doubtful; see the notes after them.", "values": {"r²SCAN_gap_without_the_coupling_eV": 0.45, "r²SCAN_gap_with_the_coupling_eV": 0.4, "valence_top_at": "near k = (0.45, 0, 0.02)", "conduction_bottom_at": "Γ", "valence_spin_splitting_meV": 45, "conduction_spin_splitting_meV": 0, "conduction_spin_splitting_coefficient_α_eV_Å": 0.08}, "measured": ["Measured on AgGaO2 (β, cristobalite type): band gap 2.18 eV.", "Measured on AgGaO2 (R-3m): optical gap 2.4 eV (powder, optical onset)."], "structure": {"cell": {"a": 5.113, "c": 8.275}, "sites": [["Ag", "4a", 0, 0, 0], ["Ga", "4b", 0, 0, 0.5], ["O", "8d", 0.3373, 0.25, 0.125]], "relaxed_in": "r²SCAN", "starting_structure": "a calculated one from the Open Quantum Materials Database"}, "ground_state": {"method": "r²SCAN", "program": "dft", "energy_above_hull_meV_per_atom": 88, "magnetic_order": "none"}, "notes_on_the_results": {"notes": ["r²SCAN's gap with the coupling, 0.40 eV, is well under HSE06's with spin–orbit coupling, 1.56, which can make the spin splittings many times too large.", "Without the coupling, neither edge is a threefold level that lies clear of the other bands, so no split-off energy is given.", "Spins at the valence edge: the band's two branches lie 45 meV apart. The edge is a valley away from the k-points at which time reversal makes them meet, so it has no linear coefficient. Of such points the band comes nearest to the edge at the zone-boundary point k = (0.5, 0, 0.5), 28 meV lower, near which its branches part by 2αk, with α of 0.23 eV Å roughly along [3 0 1] and next to nothing across it.", "Spins at the conduction edge: the band's two branches lie within 1 meV of each other. Near Γ they part by 2αk, with a linear coefficient α of 0.08 eV Å across [0 0 1] and next to nothing along it. The spins turn the opposite way to k as k goes round the point, in Dresselhaus's pattern. Their component along any one axis makes up at most 50% of their squared length, with each direction of k weighted by its splitting squared. Rashba's pattern makes up 0% of the spins' squared length, with the same weights.", "The remaining notes are on the crystal's structure and ground state.", "The crystal lies 88 meV per atom above another structure of this formula, one from the Materials Project in space group P6_3/mmc."]}, "run_times": {"this_property": ["r²SCAN+SOC single point with band energies (8 atoms, 128 k-points, with a search for the band edges over many further k-points): 18 s on 16 vCPUs (AMD EPYC)."]}}